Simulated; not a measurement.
{"formula": "LiTl2VCl5", "space_group": "Cmc2_1", "property": "band gap", "method": {"name": "HSE06, without phonons or spin–orbit coupling, but for the values that name the coupling", "program": "dft", "known_error": "In our tests on 44 magnetic insulators of 3d metals, HSE06 missed the measured gap, mostly an edge of absorption, by 0.7 eV on average, and was usually too wide."}, "notes": ["The least direct gap is taken within one spin.", "Excitations within a partly filled d shell can absorb light far below this gap.", "That is with the moments along c, and is only an estimate, since a magnet's band edges may be other states in the two methods.", "Coordinates of k are in the reciprocal axes of the conventional cell.", "The remaining notes are on the crystal's structure and ground state.", "r²SCAN+U+rVV10 can choose the wrong magnetic order, or give one to a crystal that really has none."], "caution": "The crystal's structure or ground state is in some doubt; see the notes after the results.", "values": {"band_gap_eV": 2.75, "gap_type": "between opposite spins", "valence_top_at": "Γ", "conduction_bottom_at": "zone-boundary point k = (0.5, 0.5, 0)", "least_direct_gap_eV": 2.89, "least_direct_gap_at": "zone-boundary point k = (0.5, 0.5, 0)", "band_gap_with_spin_orbit_eV": 2.48, "sizes_of_the_largest_moments_within_atomic_spheres_μB": {"V": 2.51}}, "structure": {"cell": {"a": 3.844, "b": 17.949, "c": 13.058}, "sites": [["Li", "4a", 0, 0.0613, 0], ["Tl", "4a", 0, 0.3678, 0.1427], ["Tl", "4a", 0, 0.3961, 0.7718], ["V", "4a", 0, 0.2919, 0.4297], ["Cl", "4a", 0, -0.0004, 0.1521], ["Cl", "4a", 0, 0.1546, 0.4524], ["Cl", "4a", 0, 0.1907, 0.0573], ["Cl", "4a", 0, 0.2205, 0.8054], ["Cl", "4a", 0, 0.4321, 0.4]], "relaxed_in": "r²SCAN+U+rVV10 (U = 1 eV on V)", "starting_structure": "a calculated one from the Alexandria database"}, "ground_state": {"method": "r²SCAN+U+rVV10", "program": "dft", "energy_above_hull_meV_per_atom": 30, "band_gap_eV": 2.09, "band_gap_with_spin_orbit_eV": 1.82, "magnetic_order": "ferromagnetic", "kind_of_order_is_decided_in_this_method": false}, "notes_on_the_results": {"notes": ["The valence top is in the majority spin, and the conduction bottom in the other.", "The gap with spin–orbit coupling is HSE06's, less the 0.27 eV that the coupling takes from the gap in r²SCAN+U+rVV10 on this structure.", "The remaining notes are on the crystal's structure and ground state.", "The magnetic order is undecided, since the lowest states are too close to rank with confidence.", "The gap depends on the order: in r²SCAN+U+rVV10 and on the same k-points, another state, with opposed spins and no net moment, has a gap that is 0.05 eV wider."]}, "run_times": {"this_property": ["HSE06 single point with band energies (18 atoms, 20 k-points, bands at 4 k-points, spin-polarised): 2.2 min on 16 vCPUs (Intel Xeon)."]}}